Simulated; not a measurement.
{"title": "A matched pair for the selective deposition of Al₂O₃: AlMe₃, with BuSH as the inhibitor, on Cu(111) and on SiO₂", "precursor": "AlMe₃ [trimethylaluminium]", "inhibitor": "BuSH [butanethiol]", "co-reactant": "H₂O [water]", "series": ["Selective deposition: each precursor, after BuSH [butanethiol], on two surfaces. The first is bare Cu(111), and the second is amorphous SiO₂ with 4.1 OH per nm²", "Selective deposition: AlMe₃ [trimethylaluminium], after each inhibitor, on two surfaces. The first is bare Cu(111), and the second is amorphous SiO₂ with 4.1 OH per nm²"], "method": "Plane-wave PAW DFT, on periodic slabs. Learned potentials quenched any glass and proposed the poses and paths, and r²SCAN+rVV10 refined the lowest, so it gives the structures, bond lengths and charges. The other functionals' energies are single points on those structures, with hybrids only where the slab has a gap. A lower pose or path may exist, and only a few sorts of first reaction were searched. On a layer those were up to three sorts at what is left of the surface, and one attack on the inhibitor.", "known_errors": "Such calculations failed our test of whether they predict a measured selectivity. A kinetic rule, which we fixed beforehand, turned their energies into a call of growth on one surface, on the other, or with no selectivity. It was right for 22 of 50 published cases (44%), where always saying “no selectivity” is right for 25. Of the 25 selective cases it got 6 and had 3 backwards, and it called 9 of the other 25 selective. Where all the functionals agreed it was right for 19 of 38. On 24 further cases it got 11, as does that same guess. This tests the slabs, the energies and that rule together, and says nothing of any one energy's accuracy. The simpler comparisons of rates that are given here weren't tested themselves, and neither they nor the methods' agreement should be read as a forecast of whether or where a film grows. Each surface is one small, ideal patch, which is taken to stay as it is. A rate is that of the most reactive site that was found, however scarce, so a face with few such sites can seem as reactive as one with many. Steps, grain boundaries, dirt, later reactions, the precursor's decomposition in the gas and the growth of nuclei are left out, so a ratio of first steps' rates isn't a film's selectivity. This method's transition states missed our check against measurements: r²SCAN+rVV10 put 18 of 19, mostly of small molecules on silicon and metals, lower against the gas than experiments do, and was off by 0.38 eV on average (76% of their mean size, or 3.7 decades in a rate at 250 °C), and rev-vdW-DF2 by 0.30 eV (59%). A second check judged r²SCAN+rVV10's mean errors by pass marks that we fixed beforehand. Its measurements are mostly of small molecules, and its desorptions mostly of weakly bound ones, near 200 K. The 55 free-energy barriers to desorption from metals were 22% off, mostly too high, which passes, but is no better than guessing one value for all (rev-vdW-DF2 was 30% off, mostly too low, and misses). Without Au and Ag r²SCAN+rVV10's error is 32%, which would miss. The 31 on bare oxides and graphite were 18% off, which passes (rev-vdW-DF2 was 29% off, and misses). The 20 prefactors of desorption were 1.5 decades off, mostly too high, which only just passes, but is no better than guessing one value for all. The 16 free-energy barriers to a first reaction on metals were 26% off, mostly too low, which misses (rev-vdW-DF2 was 26% off, mostly too low, and misses). The 14 free-energy barriers to a layer's decomposition on metals were 51% off, mostly too high, which misses, and is no better than guessing one value for all (rev-vdW-DF2 was 50% off, and misses). The worst was four times too high, in a perfect layer that left its fragments no free site, and 3 more layers gave no value. The 10 chances that a precursor reacts at a collision were 4.2 decades off, too high in 8, which misses, and is no better than guessing one value for all (rev-vdW-DF2 was 4.0 decades off, too high in 8, and misses). About half of those references are our estimates from the dose that saturates a face, whereas the calculation is for its best site. The 12 chances that H₂ or CH₄ reacts at a collision with a metal were 1.6 decades off, too high in 12, which passes (rev-vdW-DF2 was 1.0 decades off, too high in 10, and passes). The 43 full layers' densities were 27% off, which misses. On metals the outcome was right for 42 of 43 molecules that react on heating, and 18 of 27 that leave whole, which misses. Another 5 of its slowest cases hadn't ended. No rate was checked for a precursor of Mo, Ru or Hf, on a native oxide, or for any precursor on a layer. The SiO₂ slab isn't in its lowest form. The values here count from the slab as it was prepared, unless they say otherwise.", "definitions": "Energies are electronic ones, in eV, with no zero-point term. A binding energy, a top and a reaction energy count from the surface and the molecule apart, and are negative where they lie lower. A reaction's top is its highest saddle, or what stands in for one, and its products may lie higher still. Its barrier is that top above the whole molecule's bound state, as it's given. No barrier was searched between that state and the gas or a path's start, so the desorption barrier is taken as the binding's size. A reaction's values are those of the site where its path was followed, and its product may lie lower at another. A table of the fastest reaction's rates takes each method's own fastest at each temperature. But on a layer each reaction's way in from the gas was followed too, and gives the top where it's the harder step. A layer's loss counts from the intact layer, with any co-reactant apart. It's that of one of the better-held molecules, so a weaker one may go sooner, and the last ones later. A method that has no value for it is given r²SCAN+rVV10's in the fates. Those and the uptakes are a freshly dosed layer's, before any co-reactant. A star marks what is bound to the surface, and ·H a molecule or ligand that has taken up a hydrogen.", "rates": {"about": "Rates are by transition-state theory, from each named method's energies on r²SCAN+rVV10's structures, with a value for each temperature. The spread is the range of the methods' logarithms. rev-vdW-DF2 and optB88-vdW are close kin, so their agreement shows little. Gases are ideal, with their translation, rigid rotation, symmetry number and spin. Calculated vibrations are r²SCAN+rVV10's harmonic ones, of the whole molecule and of the surface's light atoms that it engages. A small imaginary one counts as real, and any under 50 cm⁻¹ is raised to that. Estimated vibrations come from a rule of ours, which turns a gas's rigid motions into soft vibrations and is fitted to calculated ones, so their prefactors are only typical ones. On 919 calculated states, most of them outside that fit, it misses the free energy's thermal part by 12% on average (about 13-fold in a rate at 280 °C), and by far more with bulky ligands, so it's shifted to match a like calculated state where there is one. For a bulky precursor that is bonded or reacting on an insulator's layer, that shift instead comes from fits of ours to how tightly its structure is held, made on about 4,000 calculated states. With each face left out in turn, they miss those states' thermal part by 5% on average (about threefold in a rate at 250 °C). They're less sure in the most crowded states, and at a top that is no saddle. On a conductor's layer the same fits are used, and are less sure, since they were made on insulators. They're corrected there by half of their mean miss on the clean face, for that precursor or else for others. Every site is taken to cover 0.2 nm², to match the calculated one, to ignore its neighbours and to trap each molecule that strikes it while it's empty. Desorption follows from that by detailed balance. “At once” marks a constant over kT/h, about 10¹³ s⁻¹, where this theory fails and no spread is given. A reaction's rate is how fast an unreacted site is converted for good, if that were its only reaction. A product can fall back until its by-product leaves, or until a further step uses it up, which is assumed to take a second. Only the time that a site spends unreacted is counted, so a rate can exceed that step's. A layer's group that leaves as a molecule counts as lost only once it's in the gas. An H atom that splits off an arriving molecule on a metal is assumed not to return. The rate includes the wait for a molecule, so it can't exceed the collisions, and methods that all reach that limit may still differ on the barrier. Tunnelling, other conformers and a weakly bound molecule's free gliding are left out, so the spread isn't the whole error. These are single steps on an ideal face, and not rates of growth.", "celsius": [150, 250, 350], "pressures_Pa": {"precursor": 10, "inhibitor": 100, "co-reactant": 100}}, "surfaces": {"Cu(111)": {"is": "bare Cu(111)", "work_function_eV": {"r²SCAN+rVV10": 4.93}}, "SiO₂": {"is": "amorphous SiO₂ with 4.1 OH per nm²", "note": "This is one patch of 1.5 nm² of one glass, whose sites differ from each other and from other patches'. It has strained small rings, and hollows about 5 Å deep.", "slab's_band_edges_from_the_vacuum_eV": {"r²SCAN+rVV10": {"highest_filled": -8.15, "lowest_empty": -1.93}, "HSE06-D3(BJ)": {"highest_filled": -9.09, "lowest_empty": -1.75}}}}, "precursor_on_the_clean_surfaces": {"Cu(111)": {"cell": "0.88 nm², 64 atoms before the gas, 4×4 k-points and 510 eV", "whole_molecule": {"held_by": "3 bonds between its Al and the face's Cu and 1 bond between its C and the face's Cu", "shortest_distances_Å": {"its Al to the face's Cu": 2.52, "its C to the face's Cu": 2.2}, "its_most_stretched_bond": "Al–C, by 9%", "binding_energy_eV": {"r²SCAN+rVV10": -1.1, "rev-vdW-DF2": -0.74, "optB88-vdW": -0.77, "spread": "0.36 eV (33%)"}, "vibrations": "calculated", "desorption": {"log10_prefactor_per_second_at_250_C": 17.0, "log10_rate_constant_per_second": {"r²SCAN+rVV10": [4.9, 7.2, 8.8], "rev-vdW-DF2": [9.2, 10.7, 11.7], "optB88-vdW": [8.8, 10.4, 11.5], "spread": [4.3, 3.5, 2.9]}}}, "fastest_reaction_by_r²SCAN+rVV10_at_250_C": {"equation": "AlMe₃ → C₃H₈Al* + H*, by C–H scission", "doubts": ["Some of these results are doubtful; see the notes after them."], "sort": "scission of one of its C–H bonds", "lengths_at_its_top_Å": {"C–H, parting": 1.67}, "bader_charge_of_the_gas's_atoms_at_its_end_e": -0.49, "reaction_energy_eV": {"r²SCAN+rVV10": -0.92, "rev-vdW-DF2": -0.43, "optB88-vdW": -0.37, "spread": "0.55 eV (60%)"}, "vibrations": "calculated", "log10_prefactor_per_second_at_250_C": 12.5, "notes_on_the_results": {"doubts": ["By r²SCAN+rVV10 at 250 °C its H could return within a second, so its rate holds only if that H is carried off."]}}, "other_reactions": [{"equation": "AlMe₃ → AlMe₂* + Me*", "doubts": ["Some of these results are doubtful; see the notes after them."], "r²SCAN+rVV10": {"reaction_energy_eV": -1.12}, "notes_on_the_results": {"doubts": ["At 250 °C its product mostly falls back.", "Another proposed path, which might be lower, came to nothing in DFT."]}}]}, "SiO₂": {"cell": "1.45 nm², 101 atoms before the gas, 1×1 k-points and 540 eV", "whole_molecule": {"held_by": "1 bond between its Al and the face's O", "shortest_distances_Å": {"its Al to the face's O": 1.99}, "bader_charge_of_the_bound_molecule_e": 0.03, "binding_energy_eV": {"r²SCAN+rVV10": -1.15, "rev-vdW-DF2": -0.95, "optB88-vdW": -1.08, "HSE06-D3(BJ)": -1.1, "ωB97M-V": -1.09, "spread": "0.20 eV (17%)"}, "vibrations": "calculated", "desorption": {"log10_prefactor_per_second_at_250_C": 18.2, "log10_rate_constant_per_second": {"r²SCAN+rVV10": [5.7, 8.1, 9.7], "rev-vdW-DF2": [8.0, 10.0, 11.3], "optB88-vdW": [6.4, 8.7, 10.2], "HSE06-D3(BJ)": [6.2, 8.5, 10.0], "ωB97M-V": [6.4, 8.6, 10.2], "spread": [2.3, 1.9, 1.6]}}}, "fastest_reaction_by_r²SCAN+rVV10_at_250_C": {"equation": "O–H* + AlMe₃ → O–AlMe₂* + CH₄", "sort": "exchange of its Me with the face's O–H", "lengths_at_its_top_Å": {"O–H, parting": 1.19, "Al–C, parting": 2.09, "H–C, forming": 1.46, "Al–O, forming": 2.98}, "reaction_energy_with_the_by_product_in_the_gas_eV": {"r²SCAN+rVV10": -2.43, "rev-vdW-DF2": -2.33, "optB88-vdW": -2.48, "HSE06-D3(BJ)": -2.44, "ωB97M-V": -2.39, "spread": "0.15 eV (6%)"}, "the_same_with_the_product_settled_to_a_lower_form_which_the_rates_do_not_use_eV": {"r²SCAN+rVV10": -2.74, "rev-vdW-DF2": -2.54, "optB88-vdW": -2.68, "HSE06-D3(BJ)": -2.66, "ωB97M-V": -2.68, "spread": "0.20 eV (7%)"}, "desorption_barrier_of_the_by_product_eV": {"r²SCAN+rVV10": 0.21, "rev-vdW-DF2": 0.2, "optB88-vdW": 0.3, "HSE06-D3(BJ)": 0.24, "ωB97M-V": 0.22, "spread": "0.10 eV (48%)"}, "vibrations": "calculated", "log10_prefactor_per_second_at_250_C": 12.9}, "other_reactions": [{"equation": "AlMe₃ → AlC₂H₆* + CH₃*", "r²SCAN+rVV10": {"reaction_energy_eV": -2.67}}]}}, "inhibitor_on_the_clean_surfaces": {"Cu(111)": {"cell": "0.88 nm², 64 atoms before the gas, 4×4 k-points and 510 eV", "whole_molecule": {"held_by": "1 bond between its S and the face's Cu", "shortest_distances_Å": {"its S to the face's Cu": 2.34}, "bader_charge_of_the_bound_molecule_e": 0.05, "binding_energy_eV": {"r²SCAN+rVV10": -1.14, "rev-vdW-DF2": -0.9, "optB88-vdW": -1.0, "spread": "0.24 eV (21%)"}, "vibrations": "calculated", "desorption": {"log10_prefactor_per_second_at_250_C": 17.3, "log10_rate_constant_per_second": {"r²SCAN+rVV10": [4.6, 7.0, 8.7], "rev-vdW-DF2": [7.4, 9.3, 10.6], "optB88-vdW": [6.3, 8.4, 9.9], "spread": [2.8, 2.3, 1.9]}}}, "fastest_reaction_by_r²SCAN+rVV10_at_250_C": {"equation": "BuSH → SBu* + H*, by S–H scission", "doubts": ["Some of these results are doubtful; see the notes after them."], "sort": "scission of its S–H bond", "lengths_at_its_top_Å": {"S–H, parting": 1.67}, "bader_charge_of_the_gas's_atoms_at_its_end_e": -0.68, "vibrations": "calculated", "log10_prefactor_per_second_at_250_C": 13.1, "notes_on_the_results": {"doubts": ["Its reaction energy is that of a lower form of the product, to which no way was calculated."]}}, "other_reactions": [{"equation": "BuSH → SH* + C₄H₉*", "doubts": ["Some of these results are doubtful; see the notes after them."], "notes_on_the_results": {"doubts": ["At 250 °C its product mostly falls back.", "Its reaction energy is that of a lower form of the product, to which no way was calculated."]}}]}, "SiO₂": {"cell": "1.45 nm², 101 atoms before the gas, 1×1 k-points and 540 eV", "whole_molecule": {"held_by": "2 hydrogen bonds between its S and the face's H", "shortest_distances_Å": {"its S to the face's H": 2.17}, "bader_charge_of_the_bound_molecule_e": 0.09, "binding_energy_eV": {"r²SCAN+rVV10": -0.94, "rev-vdW-DF2": -0.9, "optB88-vdW": -1.14, "HSE06-D3(BJ)": -1.03, "ωB97M-V": -0.94, "spread": "0.24 eV (26%)"}, "vibrations": "calculated", "desorption": {"log10_prefactor_per_second_at_250_C": 17.4, "log10_rate_constant_per_second": {"r²SCAN+rVV10": [7.6, 9.5, 10.8], "rev-vdW-DF2": [8.1, 9.9, 11.1], "optB88-vdW": [5.2, 7.5, 9.1], "HSE06-D3(BJ)": [6.5, 8.6, 10.0], "ωB97M-V": [7.6, 9.5, 10.8], "spread": [2.9, 2.4, 2.0]}}}, "fastest_reaction_by_r²SCAN+rVV10_at_250_C": {"equation": "OH* + BuSH → SBu* + H₂O", "sort": "condensation of its S–H with the face's O–H group", "lengths_at_its_top_Å": {"S–H, parting": 1.68, "Si–O, parting": 1.74, "H–O, forming": 1.16, "Si–S, forming": 2.47}, "desorption_barrier_of_the_by_product_eV": {"r²SCAN+rVV10": 0.2, "rev-vdW-DF2": 0.06, "optB88-vdW": 0.13, "HSE06-D3(BJ)": 0.06, "ωB97M-V": 0.17, "spread": "0.14 eV (70%)"}, "vibrations": "calculated", "log10_prefactor_per_second_at_250_C": 11.9}, "other_reactions": [{"equation": "BuSH → SBu* + H*, by S–H scission, opening one of the face's Si–O bonds", "notes_on_the_results": {"doubts": ["At 250 °C its product mostly falls back.", "A path with a saddle 0.12 eV lower was passed over, for its poorer product or its other stages."]}}]}}, "inhibitor_layers": {"Cu(111)": {"form": "a layer of C₄H₉S from BuSH, held by S–Cu bonds (BuSH → C₄H₉S* + ½ H₂)", "molecules_in_the_cell": 9, "molecules_per_nm2": 6.1, "height_Å": 7.9, "bonds_to_the_face": {"S–Cu": {"for_each_molecule": 3.0, "mean_Å": 2.31}}, "share_of_the_face_hidden_from_above": 0.97, "widest_opening_from_above_Å": 0.4, "widest_opening_with_one_missing_Å": 2.2, "energy_of_adding_the_first_eV": {"r²SCAN+rVV10": -1.59, "rev-vdW-DF2": -1.2, "optB88-vdW": -1.23, "spread": "0.39 eV (25%)"}, "loss_by_heat": {"equation": "C₄H₉S* → C₄H₉* + S*", "doubts": ["Some of these results are doubtful; see the notes after them."], "reaction_energy_eV": {"r²SCAN+rVV10": 1.39, "rev-vdW-DF2": 1.29, "optB88-vdW": 1.25, "spread": "0.14 eV (10%)"}, "vibrations": "calculated and estimated", "log10_rate_of_crossing_its_top_per_molecule_per_second": {"r²SCAN+rVV10": [-5.1, -1.6, 0.7], "rev-vdW-DF2": [-3.7, -0.5, 1.7], "optB88-vdW": [-3.4, -0.3, 1.9], "spread": [1.7, 1.3, 1.2]}, "notes_on_the_results": {"doubts": ["By r²SCAN+rVV10 at 250 °C its product mostly falls back, so its rate of crossing is an upper limit on its decomposing by this path.", "In C₄H₉S* → C₄H₉* + S* nothing was followed to the gas. Its products lie where the path ended, which may be far above their lowest places. So the molecule may decompose nearly as fast as it crosses that top."]}}, "loss_by_H₂O": {"equation": "C₄H₉S* + H₂O → BuSH + OH*", "doubts": ["Some of these results are doubtful; see the notes after them."], "reaction_energy_with_the_by_product_in_the_gas_eV": {"r²SCAN+rVV10": 1.75, "rev-vdW-DF2": 1.65, "optB88-vdW": 1.76, "spread": "0.11 eV (6%)"}, "the_same_with_the_product_settled_to_a_lower_form_which_the_rates_do_not_use_eV": {"r²SCAN+rVV10": 1.51, "rev-vdW-DF2": 1.42, "optB88-vdW": 1.52, "spread": "0.10 eV (7%)"}, "vibrations": "calculated", "notes_on_the_results": {"doubts": ["A stretch of its way has no located saddle, and a higher one may lie there.", "This is of H₂O's binding. No bound state of the whole molecule was found."]}}}, "SiO₂": {"form": "a layer of C₄H₉S from BuSH, held by S–Si bonds, in place of some of the face's OH (BuSH + OH* → C₄H₉S* + H₂O)", "molecules_in_the_cell": 5, "molecules_per_nm2": 3.4, "height_Å": 3.5, "bonds_to_the_face": {"S–Si": {"for_each_molecule": 1.0, "mean_Å": 2.11}}, "share_of_the_face_hidden_from_above": 0.94, "widest_opening_from_above_Å": 1.6, "widest_opening_with_one_missing_Å": 2.4, "face's_protons_left_in_the_cell": {"O–H": 1}, "energy_of_adding_the_first_eV": {"r²SCAN+rVV10": 0.24, "rev-vdW-DF2": 0.19, "optB88-vdW": 0.06, "HSE06-D3(BJ)": 0.06, "ωB97M-V": 0.2, "spread": "0.18 eV (75%)"}, "notes_on_the_results": {"doubts": ["By r²SCAN+rVV10 this form wouldn't be taken up in 100 s at 100 Pa and then stay for a second, between 100 and 300 °C, so the layer may not form.", "At 200 °C, with the inhibitor at 100 Pa and what it gives off at 0.1 Pa, this layer's free energy is about 1.7 eV a cell above that of the clean face, by r²SCAN+rVV10 and a lone molecule's thermal terms. So it would fill only with more of the inhibitor, or less of that gas."]}}}, "precursor_on_a_full_layer": {"Cu(111)": {"note": "These take the layer as given, though r²SCAN+rVV10 doesn't show it to stay at 350 °C.", "cell": "1.48 nm², with 234 atoms in the slab and its layer, 2×2 k-points and a cutoff of 510 eV", "whole_molecule": {"held_by": "no bond or hydrogen bond, going by distances", "shortest_distances_Å": {"its Al to an inhibitor's H": 3.22}, "height_of_its_Al_above_the_undisturbed_layer's_highest_heavy_atom_Å": 3.1, "bader_charge_of_the_bound_molecule_e": 0.0, "binding_energy_eV": {"r²SCAN+rVV10": -0.31, "rev-vdW-DF2": -0.31, "optB88-vdW": -0.46, "spread": "0.15 eV (48%)"}, "vibrations": "estimated", "desorption": {"log10_rate_constant_per_second": {"r²SCAN+rVV10": ["at once", "at once", "at once"], "rev-vdW-DF2": ["at once", "at once", "at once"], "optB88-vdW": [11.7, 12.5, 13.0]}}}, "other_reactions": [{"equation": "AlMe₃ → AlMe₂* + Me*", "doubts": ["Its way in between the inhibitors wasn't followed all the way from the gas, and may have a higher point.", "Some of these results are doubtful; see the notes after them."], "r²SCAN+rVV10": {"reaction_energy_eV": 2.59}, "notes_on_the_results": {"doubts": ["It rises to its products, with no saddle.", "At 250 °C its product mostly falls back.", "The search moved inhibitors by up to 1.7 Å across the face, and the energies include that. No barrier to those moves was calculated, so the layer may block more than this shows.", "Other bonds changed too, or an inhibitor was pushed up, and the energies include that."]}}]}, "SiO₂": "It wasn't calculated, since this layer isn't shown to stay at any of these temperatures, by any of the methods."}, "precursor_on_a_layer_with_one_molecule_missing": {"Cu(111)": {"note": "These take the layer as given, though r²SCAN+rVV10 doesn't show it to stay at 350 °C.", "cell": "1.48 nm², with 220 atoms in the slab and its layer, 2×2 k-points and a cutoff of 510 eV", "whole_molecule": {"held_by": "bonding of its Al to an inhibitor's S", "shortest_distances_Å": {"its Al to an inhibitor's S": 2.54}, "height_of_its_Al_above_the_undisturbed_layer's_highest_heavy_atom_Å": -3.3, "bader_charge_of_the_bound_molecule_e": 0.0, "binding_energy_eV": {"r²SCAN+rVV10": -0.55, "rev-vdW-DF2": -0.31, "optB88-vdW": -0.58, "spread": "0.27 eV (49%)"}, "vibrations": "estimated", "desorption": {"log10_rate_constant_per_second": {"r²SCAN+rVV10": ["at once", "at once", "at once"], "rev-vdW-DF2": ["at once", "at once", "at once"], "optB88-vdW": ["at once", "at once", "at once"]}}}, "fastest_reaction_by_r²SCAN+rVV10_at_250_C": {"equation": "AlMe₃ → C₃H₈Al* + H*, by C–H scission", "doubts": ["Some of these results are doubtful; see the notes after them."], "sort": "scission of one of its C–H bonds", "lengths_at_its_top_Å": {"C–H, parting": 1.59}, "reaction_energy_eV": {"r²SCAN+rVV10": -0.46, "rev-vdW-DF2": -0.02, "optB88-vdW": -0.11, "spread": "0.44 eV (96%)"}, "vibrations": "estimated", "log10_prefactor_per_second_at_250_C": 12.3, "notes_on_the_results": {"doubts": ["By r²SCAN+rVV10 at 250 °C its H could return within a second, so its rate holds only if that H is carried off.", "Its saddle wasn't followed down to the reactants and the products."]}}, "other_reactions": [{"equation": "[C₄H₉S]* + AlMe₃ → Me* + [C₄H₉S]AlMe₂, where the inhibitor's group is in square brackets", "r²SCAN+rVV10": {"reaction_energy_with_the_by_product_in_the_gas_eV": 0.96}}]}, "SiO₂": "It wasn't calculated, since this layer isn't shown to stay at any of these temperatures, by any of the methods."}, "comparison": {"about": "These are calculated steps on ideal slabs, and no forecast of whether or where a film grows, even where the methods agree. A rule that we built on such steps called 22 of 50 published cases of selective deposition rightly (44%), where always saying “no selectivity” gets 25. What follows comes from the same states as the rates above. The precursor's uptake is how often an empty site gains it for at least a second. Where the bound molecule stays that long, every collision is assumed to count, less any that a calculated saddle before that state turns back. Otherwise it's the collisions times the chance of its likeliest reaction that leaves its central atom there. It has a range where a product can fall back or carry that atom off, or where the whole molecule, if it ignored its neighbours, would fill most sites but leaves within a second, as the further step that uses that state up takes a second or no time. Where r²SCAN+rVV10 has a by-product leave within that second, its calculated exit is the further step, and gives no range. By our own criterion the inhibitor stays where a lone molecule takes the layer's form within 100 s at 100 Pa, and then can't return to the gas within a second. A form that loses an H to a metal, or an acidic one to a bare metallic nitride's N or a metal's adsorbed O (whose hop to the metal is assumed), stays instead unless it's over 0.2 eV uphill in free energy, with that H adsorbed or gone as H₂ at 0.1 Pa, and always where we lack the H's energy. The layer is then taken to be complete, unless heat removes one of its molecules, or takes one over the top of a scission on a metal (other than a β hydrogen's), within a second, which may only thin it, and the precursor then has no rate. Nor has it where a form that wouldn't last crosses such a top, or loses one of two fragments other than H, sooner than it returns to the gas. Otherwise, where no form stays the surface is taken to be clean, though a few molecules may still break there, and where only another form does, whose layer wasn't calculated, the precursor has no rate. A layer is full by our own cut-off on what a further molecule gains, and a missing molecule's site is as it was before the inhibitor came. Further bonds, cross-links and reactions of a molecule's leftover ligands are left out, and only a few sorts of loss were searched. A form that has given off a by-product is assumed not to return, though on a hydroxylated oxide it might, by taking a neighbouring OH's proton.", "the_inhibitor's_fate": {"Cu(111)": {"r²SCAN+rVV10": ["stays", "stays", "may decompose"], "rev-vdW-DF2": ["stays", "stays", "may decompose"], "optB88-vdW": ["stays", "stays", "thins or decomposes"]}, "SiO₂": {"r²SCAN+rVV10": ["reacts too slowly to stay", "reacts too slowly to stay", "reacts too slowly to stay"], "rev-vdW-DF2": ["reacts too slowly to stay", "reacts too slowly to stay", "reacts too slowly to stay"], "optB88-vdW": ["reacts too slowly to stay", "reacts too slowly to stay", "reacts too slowly to stay"], "HSE06-D3(BJ)": ["reacts too slowly to stay", "reacts too slowly to stay", "reacts too slowly to stay"], "ωB97M-V": ["reacts too slowly to stay", "reacts too slowly to stay", "reacts too slowly to stay"]}}, "log10_of_the_precursor's_uptake_on_Cu(111)_over_that_on_SiO₂": {"without the inhibitor": {"r²SCAN+rVV10": ["-2.6 to 0.0", "-3.0 to 0.0", "-3.2 to 0.0"], "rev-vdW-DF2": ["-7.6 to 0.0", "-7.1 to -0.1", "-6.6 to -0.5"], "optB88-vdW": ["-8.7 to 0.0", "-7.9 to -0.2", "-7.4 to -0.5"], "spread": [6.1, 4.9, 4.2]}}, "at_250_C": {"the inhibitor": "By r²SCAN+rVV10, on Cu(111) the inhibitor stays, and on SiO₂ it reacts too slowly to stay. On Cu(111) heat breaks up a better-held molecule of the layer in very roughly 10^2 s (C₄H₉S* → C₄H₉* + S*, +1.4 eV), though its fragments lie so high, where its path ended, that they would nearly always rejoin. What that leaves can differ from the calculated gap.", "without the inhibitor": "By r²SCAN+rVV10, on Cu(111) the precursor is taken up by reacting (AlMe₃ → C₃H₈Al* + H*, by C–H scission), at about 10^1 s⁻¹, or at about 10^4 s⁻¹ if the product of another path (AlMe₃ → AlMe₂* + Me*), which can fall back, is used up at once. On Cu(111) that holds only if the H that it loses doesn't return. On SiO₂ the precursor is taken up by reacting (O–H* + AlMe₃ → O–AlMe₂* + CH₄), at about 10^4 s⁻¹. Its calculated uptake is left undecided between the two by all 3 methods. It's over 1 s⁻¹ on both by r²SCAN+rVV10."}}, "run_times": {"about": "Measured hours of all the calculations that this pair draws on, most of which other records share. A card is a GPU.", "programs": ["dft", "dft", "PET-MAD-S 1.6.0", "dft-python", "simple-dftd3 1.7"], "r²SCAN+rVV10": {"core_hours": 1448.85}, "rev-vdW-DF2": {"core_hours": 250.97}, "optB88-vdW": {"core_hours": 280.67}, "HSE06-D3(BJ)": {"core_hours": 0.88, "card_hours": 0.14}, "ωB97M-V": {"core_hours": 2.8, "card_hours": 0.23}, "searches, and other runs": {"core_hours": 807.63, "card_hours": 0.23}}}